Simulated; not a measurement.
{"formula": "Hf6C5", "space_group": "C2/m", "property": "electric field gradients and quadrupole couplings", "method": {"name": "r²SCAN", "program": "dft", "known_error": "In our tests on 74 crystals, 83 quadrupole couplings of various elements lay typically 10% from the measured ones, and within 25% four times in five, though small ones can be far off."}, "notes": ["The gradients are for atoms at rest. Vzz is the tensor's principal value of largest size. A coupling is the size of eQVzz/h, for the isotope's tabulated quadrupole moment Q (Stone, IAEA, INDC(NDS)-0833, 2021). A site's number counts its element's sites in the structure's order.", "Spin–orbit coupling is left out, which can move the gradients at and beside Hf. In our tests it moved some heavy elements' by next to nothing, and Bi's in Bi₂Se₃ by over half.", "At C1, C2 and C3, a coarser mesh of k-points may change the gradient by up to a quarter, or by 0.04 × 10²¹ V/m² where it is small."], "values": {"sites": {"Hf1": {"Vzz_1e21_V_per_m2": 18.0, "asymmetry": 0.12, "Vzz_axis": "towards a neighbouring C", "isotope": "177Hf", "quadrupole_coupling_size_MHz": 1464, "highest_NQR_line_MHz": 313}, "Hf2": {"Vzz_1e21_V_per_m2": 19.3, "asymmetry": 0.06, "Vzz_axis": "towards a neighbouring C", "isotope": "177Hf", "quadrupole_coupling_size_MHz": 1569, "highest_NQR_line_MHz": 336}, "C1": {"Vzz_1e21_V_per_m2": -1.08, "asymmetry": 0.57}, "C2": {"Vzz_1e21_V_per_m2": 0.69, "asymmetry": 0.43}, "C3": {"Vzz_1e21_V_per_m2": -0.39, "asymmetry": 0.33}}}, "structure": {"cell": {"a": 5.69, "b": 9.835, "c": 5.692, "beta": 109.53}, "sites": [["Hf", "4i", 0.2396, 0, 0.7618], ["Hf", "8j", 0.2408, 0.1738, 0.2462], ["C", "2a", 0, 0, 0], ["C", "4g", 0, 0.3321, 0], ["C", "4h", 0, 0.1668, 0.5]], "relaxed_in": "r²SCAN", "starting_structure": "a calculated one, made by putting other elements into a structure from the Materials Project or the Crystallography Open Database and relaxing it with the learned potential PET-OMat"}, "ground_state": {"method": "r²SCAN", "program": "dft", "energy_above_hull_meV_per_atom": 0, "magnetic_order": "none"}, "run_times": {"this_property": ["r²SCAN single point with electric field gradients, 2 runs (11 atoms): 12 s (576 k-points) and 21 s (11×11×11 k-mesh) on 16 vCPUs (AMD EPYC)."]}}